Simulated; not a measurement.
{"formula": "Cu2ZnF8", "space_group": "P4/mcc", "property": "refractive index and optical absorption", "method": {"name": "r²SCAN by independent particles, moved to HSE06's gap, without excitons, local fields, phonons or spin–orbit coupling", "program": "dft"}, "notes": ["The onsets share the error of HSE06's gap. In our one test on a compound with trivalent Cu, Ag or Au, the mixed-valent AgO, HSE06's gap was a few tenths of an eV narrower than the measured one, though it often overstates other metals' gaps between d levels.", "The remaining notes are on the crystal's structure and ground state.", "In our tests on oxides and fluorides of Cu or Ag that is beyond divalent, the gap in r²SCAN was typically 45 to 65% narrower than HSE06's, which may itself be too wide."], "caution": "Some of these results are doubtful; see the notes after them.", "values": {"refractive_index_at_long_wavelengths": 1.76, "electronic_permittivity": 3.11, "refractive_index_at_589_nm": 1.83, "refractive_index_at_589_nm_by_polarisation": {"across c": 1.76, "along c": 1.95}, "birefringence_at_long_wavelengths": 0.166, "birefringence_at_589_nm": 0.189, "abbe_number": 16, "onset_of_direct_absorption_at_1_per_μm_eV": 3.8, "onset_above_band_gap_eV": 0.3, "onset_of_direct_absorption_at_10_per_μm_eV": 4.0, "direct_absorption_at_589_nm_per_μm": 0, "efficiency_of_an_ideal_solar_cell_0.5_μm_thick_by_direct_absorption_percent": 0.3}, "structure": {"cell": {"a": 5.22, "c": 9.495}, "sites": [["Zn", "2a", 0, 0, 0.25], ["Cu", "4e", 0, 0.5, 0], ["F", "16n", 0.1532, 0.3113, 0.1286]], "relaxed_in": "r²SCAN", "starting_structure": "a guess, made by putting other elements into a known structure and scaling its cell"}, "ground_state": {"method": "r²SCAN", "program": "dft", "energy_above_hull_meV_per_atom": 125, "magnetic_order": "none"}, "notes_on_the_results": {"notes": ["The shift to HSE06's gap, of 2.08 eV, is probably set by d or f levels. It would then be false for the other transitions, and this spectrum far from the real one.", "Every transition is moved up by 2.08 eV, which makes the least direct gap 3.57 eV, as in HSE06. The band gap in HSE06 is 3.50 eV, and without phonons nothing is absorbed between the two.", "The transition across r²SCAN's least direct gap, at Γ, is forbidden or nearly so: its Kane energy 2|p|²/m is under 0.01 eV. The first transition at that point whose mean Kane energy is 1 eV or more lies 1.82 eV higher.", "The polarisations' onsets lie close together: their spread, from where one reaches 1 per μm to where all do, is 0.03 eV.", "Up to 11 eV, the mean ε₂, smoothed by 0.1 eV, has peaks of 2.0 at 4.2 eV, 3.3 at 5.1 eV, 4.8 at 6.2 eV and 0.73 at 10.6 eV.", "The shift exceeds the gap that it corrects, so the strength of the absorption near the edge is uncertain.", "If this gap lies between the filled and the empty d levels of Cu, HSE06 may overstate it, since in pyrite it sets such levels over 1 eV farther apart than GW does (Zhang and Jiang, 2021, Front. Chem. 9, 747972). The onsets would then be too high, and the index too low.", "In hindsight, the test on AgO probably shows no error of HSE06's.", "The remaining notes are on the crystal's structure and ground state.", "Another structure of this formula, one built by analogy with a form of ZnAu₂F₈, in space group P2_1/c, lies 31 meV per atom below the crystal."], "on_the_method": {"known_error": "In our test on pyrite, in which so large a shift was set by d levels, this method put the edge of absorption over 1 eV too high."}}, "run_times": {"this_property": ["HSE06 single point with band energies (22 atoms, 75 k-points, bands at 5 k-points): 36 s on 16 vCPUs (AMD EPYC).", "r²SCAN single point with independent-particle optics (22 atoms, 64 k-points, 166 bands, k·p interpolation between the k-points): 53 s on 4 vCPUs (AMD EPYC).", "r²SCAN single point with independent-particle optics (22 atoms, 64 k-points, 1 k-point for the optics, 28 empty bands): 23 s on 4 vCPUs (AMD EPYC).", "Together these used 15 vCPU-minutes."]}}